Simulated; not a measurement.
{"formula": "Ba2AlH7", "space_group": "C2/c", "property": "Seebeck coefficient against doping and temperature", "of": {"carriers": "holes"}, "method": {"name": "Boltzmann equation at a constant relaxation time, on HSE06's bands with spin–orbit coupling, as our own script fitted them to its levels and r²SCAN's", "program": "The DFT code and BoltzTraP2 26.3.1", "known_error": "In our only tests with gaps over 1 eV in r²SCAN, on three oxides and TiCoSb, whose gaps reach 2.2 eV, it fell short of all 14 measured coefficients, typically by a third. Our checks add no k-points between the lines that a note describes, so a value can occasionally be off by several times what they show, above all where many bands cross near an edge, as in a supercell."}, "notes": ["Each mass is that of one parabolic band with as many holes and the same conductivity or Seebeck coefficient.", "The values without an axis are for grains of all orientations side by side. In so low a symmetry the axes are the conductivity's principal ones, which are found anew at each doping and temperature.", "While one sign of carrier conducts, the coefficient depends on how the relaxation time changes with energy, and not on its length. The second set of values has scattering in proportion to the density of states, which in doped crystals missed measurements by more, nearly always falling short, and sometimes had the wrong sign.", "The highest power factor is sought among the dopings of 10¹⁷ to 10²¹ per cm³ that give the coefficient the carriers' own sign, and leave the Fermi level within 0.5 eV of the gap.", "Doping only moves the Fermi level in the static crystal's bands, which is crude at 10²¹ per cm³. Phonon drag and polarons are left out, and whether the crystal can be so doped or so heated isn't calculated.", "The remaining notes are on the crystal's structure and ground state.", "The gap in r²SCAN is typically 20 to 30% too narrow, by our tests."], "values": {"net_doping_per_cm3": [1e+18, 1e+19, 1e+20, 1e+21], "seebeck_coefficient_microvolt_per_K": {"300 K": [630, 433, 245, 95], "600 K": [724, 526, 329, 142], "900 K": [760, 562, 364, 168]}, "seebeck_coefficient_with_scattering_by_density_of_states_microvolt_per_K": {"300 K": [546, 349, 164, 50], "600 K": [661, 463, 269, 108], "900 K": [721, 523, 326, 145]}, "seebeck_coefficient_by_axis_microvolt_per_K": {"best conducting": {"300 K": [636, 439, 251, 99], "600 K": [730, 532, 335, 147], "900 K": [765, 567, 369, 172]}, "second": {"300 K": [628, 431, 242, 84], "600 K": [713, 514, 317, 127], "900 K": [746, 548, 350, 152]}, "third": {"300 K": [611, 415, 234, 117], "600 K": [740, 542, 347, 167], "900 K": [786, 587, 390, 196]}}, "conductivity_over_relaxation_time_1e18_per_ohm_m_s": {"300 K": [0.017, 0.17, 1.6, 13], "600 K": [0.013, 0.13, 1.3, 11], "900 K": [0.01, 0.1, 1.0, 9.2]}, "conductivity_over_relaxation_time_by_axis_1e18_per_ohm_m_s": {"best conducting": {"300 K": [0.024, 0.24, 2.3, 19], "600 K": [0.019, 0.19, 1.9, 16], "900 K": [0.016, 0.16, 1.6, 14]}, "second": {"300 K": [0.022, 0.22, 2.1, 16], "600 K": [0.016, 0.16, 1.5, 12], "900 K": [0.012, 0.12, 1.2, 10]}, "third": {"300 K": [0.0056, 0.055, 0.5, 3.9], "600 K": [0.0042, 0.042, 0.41, 3.8], "900 K": [0.0037, 0.037, 0.37, 3.5]}}, "fermi_level_below_the_valence_band_top_eV": {"300 K": [-0.12, -0.06, 0.0, 0.1], "600 K": [-0.31, -0.19, -0.07, 0.07], "900 K": [-0.52, -0.34, -0.16, 0.04]}, "conductivity_mass_in_electron_masses": {"300 K": [1.6, 1.6, 1.7, 2.2], "600 K": [2.2, 2.2, 2.2, 2.6], "900 K": [2.7, 2.7, 2.7, 3.1]}, "seebeck_mass_in_electron_masses": {"300 K": [2.9, 2.9, 3.0, 3.4], "600 K": [3.0, 3.0, 3.0, 2.8], "900 K": [2.6, 2.6, 2.6, 2.4]}, "highest_power_factor_over_relaxation_time_1e10_W_per_m_K2_s": {"300 K": 13, "600 K": 23, "900 K": 26}, "doping_at_that_power_factor_per_cm3": {"300 K": 5e+20, "600 K": 6e+20, "900 K": 8e+20}, "seebeck_coefficient_at_that_power_factor_microvolt_per_K": {"300 K": 138, "600 K": 178, "900 K": 187}, "gap_of_these_bands_eV": 4.0}, "structure": {"cell": {"a": 14.207, "b": 10.218, "c": 8.542, "beta": 114.83}, "sites": [["Ba", "8f", 0.0935, 0.1646, 0.0181], ["Ba", "8f", 0.1435, 0.4247, 0.4779], ["Al", "8f", 0.1759, 0.1441, 0.7006], ["H", "8f", 0.0572, 0.3965, 0.1252], ["H", "8f", 0.082, 0.0437, 0.717], ["H", "8f", 0.1008, 0.1518, 0.478], ["H", "8f", 0.1019, 0.2791, 0.7213], ["H", "8f", 0.2347, 0.2534, 0.3261], ["H", "8f", 0.2414, 0.0049, 0.6845], ["H", "8f", 0.2512, 0.3558, 0.0787]], "relaxed_in": "r²SCAN", "starting_structure": "a measured one, of the deuterated compound, from the Crystallography Open Database"}, "ground_state": {"method": "r²SCAN", "program": "dft", "energy_above_hull_meV_per_atom": 0, "magnetic_order": "none"}, "notes_on_the_results": {"notes": ["The bands are r²SCAN's, corrected by a fit to HSE06's own levels at 34 k-points. Near the edges the fit misses a point that is left out of it by about 3 meV, on average.", "The bands have a gap of 4.00 eV, against a gap of 3.48 eV in r²SCAN with spin–orbit coupling.", "Within 0.3 eV of their top, the valence bands have maxima at a point near k = (0.21, 0, −0.48) (2 valleys), at the zone-boundary point k = (0, 0, 0.5) (one valley, 0.02 eV lower) and at a point near k = (0.04, 0, 0.15) (2 valleys, 0.26 eV lower). Here k is in the reciprocal axes of the conventional cell. Valleys with a barrier of under 15 meV between them count as one. Where two bands cross, the interpolation can make the crossing look like a valley.", "The sums count the calculated bands' states within 1.2 eV of the band edges, with BoltzTraP2's limit on the Fermi function's argument (fd._FD_XMAX) set to 60. For the second set, our script finds the mean squared velocity at each energy in bins of 0.005 meV, on up to eight randomly shifted k-meshes.", "BoltzTraP2 interpolated the bands from 2,200 k-points that symmetry leaves distinct, and misses further points near the edges by about 1 meV. The crystal's lattice planes lie up to 8.0 Å apart, so each k-point near a band edge was put on a line of 16 across the zone, at right angles to those planes. As a check, the sums were repeated with lines of half as many, with other random shifts. That changes the given tables of Seebeck coefficients and conductivities by 2% or less, with a coefficient's size taken as at least 86 μV/K and at most 500."]}, "run_times": {"this_property": ["r²SCAN+SOC single point with band energies, 6 runs (40 atoms, 24 k-points): from 13 s (bands at 4 k-points) to 81 s (bands at 88 k-points) on 16 vCPUs (AMD EPYC), summing to 4.1 min.", "Gaussian-process model of a hybrid's correction to the bands, 3 runs: 1 to 2 s each on 4 vCPUs (Intel Xeon), summing to 5 s.", "HSE06+SOC single point with band energies, 2 runs (40 atoms, 9 k-points, light settings): 95 s (bands at 12 k-points) and 2.0 min (bands at 18 k-points) on 32 vCPUs (AMD EPYC).", "r²SCAN+SOC single point with band energies, 19 runs (40 atoms, 24 k-points): from 72 s to 6.2 min (both of those: bands at 106 k-points) on 16 vCPUs (Intel Xeon), summing to 61 min.", "BoltzTraP2, band interpolation and Boltzmann transport, 2 runs (40 atoms, 19 bands): 30 s (1,056 irreducible k-points) and 45 s (2,200 irreducible k-points) on 4 vCPUs.", "BoltzTraP2, band interpolation and search for valleys (40 atoms, 19 bands, 185 irreducible k-points): 2 s on 4 vCPUs (AMD EPYC).", "Together these used 19 vCPU-hours."]}}